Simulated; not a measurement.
{"formula": "Pb4GeS5", "space_group": "I4", "property": "spin–orbit splittings at the band edges", "method": {"name": "r²SCAN with spin–orbit coupling", "program": "dft", "known_error": "In our tests on 11 semiconductors with no atom heavier than tellurium, r²SCAN's split-off energies were typically 5% under the measured ones (in Carrier and Wei, arXiv:cond-mat/0403409), while its gaps are usually too narrow, and its spin splittings have had only one test against measurement (Sakano et al., arXiv:1205.3005)."}, "notes": ["The bands, and so the gap, were made self-consistent with spin–orbit coupling, with no atom moved.", "Coordinates of k are in the reciprocal axes of the conventional cell.", "The remaining notes are on the crystal's structure and ground state.", "The ground state's two gaps alone don't show whether spin–orbit coupling has inverted the bands.", "Without spin–orbit coupling, the gap in r²SCAN+rVV10 of a compound of Pb, Bi or Po can be far wider than the real one, as it is in PbTe and Bi₂Te₃.", "With spin–orbit coupling a gap in r²SCAN+rVV10 is usually too narrow, unless the bands are inverted, so it needn't be nearer the real one than the gap without."], "caution": "Some of these results are doubtful; see the notes after them.", "values": {"r²SCAN_gap_without_the_coupling_eV": 0.78, "r²SCAN_gap_with_the_coupling_eV": 0.39, "valence_top_at": "near k = (0.52, 0.02, 0.48)", "conduction_bottom_at": "near k = (0.01, 0.45, 0.49)", "valence_spin_splitting_meV": 82, "valence_spin_splitting_coefficient_α_eV_Å": 1.7, "conduction_spin_splitting_meV": 160, "conduction_spin_splitting_coefficient_α_eV_Å": 2.4}, "structure": {"cell": {"a": 9.239, "c": 5.916}, "sites": [["Pb", "8c", 0.1005, 0.3011, 0], ["Ge", "2a", 0, 0, 0.4778], ["S", "2a", 0, 0, 0.0756], ["S", "8c", 0.0968, 0.2881, 0.5088]], "relaxed_in": "r²SCAN+rVV10", "starting_structure": "a calculated one from the Alexandria database"}, "ground_state": {"method": "r²SCAN+rVV10", "program": "dft", "energy_above_hull_meV_per_atom": 48, "magnetic_order": "none"}, "notes_on_the_results": {"notes": ["In so narrow a gap the coupling may have inverted the bands, which this calculation doesn't check.", "Without the coupling, neither edge is a threefold level that lies clear of the other bands, so no split-off energy is given.", "Spins at the valence edge: the band's two branches lie 82 meV apart. The edge lies 0.030 Å⁻¹ from the zone-boundary point k = (0.5, 0, 0.5), where time reversal makes them meet, and 27 meV higher than the band there. Near that point they part by 2αk, with a linear coefficient α of 1.69 eV Å roughly along [2 1 0], 1.31 roughly along [1 −1 3], and next to nothing at right angles to both. The spins circle round the point at right angles to k, in Rashba's pattern. Their component along any one axis makes up at most 62% of their squared length, with each direction of k weighted by its splitting squared. The points that are equivalent to it, or nearly, have other axes, and over them all the share is 49%. Rashba's pattern makes up 98% of the spins' squared length, with the same weights.", "Spins at the conduction edge: the band's two branches lie 157 meV apart. The edge lies 0.038 Å⁻¹ from the zone-boundary point k = (0.5, 0, 0.5), where time reversal makes them meet, and 55 meV lower than the band there. Near that point they part by 2αk, with a linear coefficient α of 2.35 eV Å roughly along [3 1 0], 2.10 roughly along [0 1 −2], and next to nothing at right angles to both. The spins circle round the point at right angles to k, in Rashba's pattern. Their component along any one axis makes up at most 55% of their squared length, with each direction of k weighted by its splitting squared. The points that are equivalent to it, or nearly, have other axes, and over them all the share is 41%. Rashba's pattern makes up 99% of the spins' squared length, with the same weights."]}, "run_times": {"this_property": ["r²SCAN single point, 2 runs (10 atoms): 7 s (45 k-points) and 14 s (160 k-points) on 4 vCPUs (Intel Xeon).", "r²SCAN single point with band energies, 2 runs (10 atoms, 45 k-points): 15 s (bands at 8 k-points) and 18 s (bands at 43 k-points) on 4 vCPUs (Intel Xeon).", "r²SCAN+SOC single point with band energies (10 atoms, 45 k-points, with a search for the band edges over many further k-points): 29 s on 16 vCPUs (Intel Xeon).", "Together these used 11 vCPU-minutes."]}}